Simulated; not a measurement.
{"formula": "SrCaMg2F8", "space_group": "I-4", "property": "electric field gradients and quadrupole couplings", "method": {"name": "r²SCAN", "program": "dft", "known_error": "In our tests on 74 crystals, 83 quadrupole couplings of various elements lay typically 10% from the measured ones, and within 25% four times in five, though small ones can be far off."}, "notes": ["The gradients are for atoms at rest. Vzz is the tensor's principal value of largest size. A coupling is the size of eQVzz/h, for the isotope's tabulated quadrupole moment Q (Stone, IAEA, INDC(NDS)-0833, 2021). A site's number counts its element's sites in the structure's order.", "The remaining notes are on the crystal's structure and ground state.", "The gap of a halide in r²SCAN is typically 25 to 35% too narrow, by our tests."], "values": {"sites": {"Sr": {"Vzz_1e21_V_per_m2": -1.64, "asymmetry": 0.0, "isotope": "87Sr", "quadrupole_coupling_size_MHz": 12.1, "highest_NQR_line_MHz": 2.02}, "Ca": {"Vzz_1e21_V_per_m2": -0.38, "asymmetry": 0.0, "isotope": "43Ca", "quadrupole_coupling_size_MHz": 0.378, "highest_NQR_line_MHz": 0.081}, "Mg1": {"Vzz_1e21_V_per_m2": 0.65, "asymmetry": 0.0, "Vzz_axis": "along c", "isotope": "25Mg", "quadrupole_coupling_size_MHz": 3.13, "highest_NQR_line_MHz": 0.94}, "Mg2": {"Vzz_1e21_V_per_m2": 1.4, "asymmetry": 0.0, "Vzz_axis": "along c", "isotope": "25Mg", "quadrupole_coupling_size_MHz": 6.75, "highest_NQR_line_MHz": 2.02}, "F1": {"Vzz_1e21_V_per_m2": 2.91, "asymmetry": 0.19}, "F2": {"Vzz_1e21_V_per_m2": 2.7, "asymmetry": 0.54}}}, "structure": {"cell": {"a": 5.33, "c": 11.206}, "sites": [["Sr", "2a", 0, 0, 0], ["Ca", "2c", 0, 0.5, 0.25], ["Mg", "2b", 0, 0, 0.5], ["Mg", "2d", 0, 0.5, 0.75], ["F", "8g", 0.165, 0.252, 0.4089], ["F", "8g", 0.1827, 0.749, 0.8346]], "relaxed_in": "r²SCAN", "starting_structure": "a calculated one from the Alexandria database"}, "ground_state": {"method": "r²SCAN", "program": "dft", "energy_above_hull_meV_per_atom": 67, "magnetic_order": "none"}, "run_times": {"this_property": ["r²SCAN single point with electric field gradients (12 atoms, 245 k-points): 12 s on 4 vCPUs (AMD EPYC)."]}}